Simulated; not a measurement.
{"formula": "BaGaAlO4", "space_group": "C2", "property": "infrared spectrum", "method": {"name": "r²SCAN, from the harmonic vibrations at Γ and the Born charges", "program": "dft", "known_error": "In our tests of r²SCAN on 200 measured infrared and Raman lines of 41 crystals, half of the frequencies were within 1.6% and nine in ten within 7%, soft ones worst, but no intensity was compared with a measurement."}, "notes": ["By symmetry, the optical modes are 19A + 20B, seen in both Raman and infrared spectra.", "Only a few kinds of bond are examined in naming a mode's motion, so it may also stretch others.", "The lines are at their harmonic, transverse frequencies. Stability away from Γ wasn't calculated. Intensities are areas, averaged over directions and for a mole of the formula as it's written. A relative one has the largest as 100. Brackets give the direction of the field that is absorbed. Only the main shares of the kinetic energy are given.", "The remaining notes are on the crystal's structure and ground state.", "The gap in r²SCAN is typically 20 to 30% too narrow, by our tests."], "caution": "Some of these results are doubtful; see the notes after them.", "values": {"infrared_active_lines": 39, "strongest_line_cm-1": 735, "its_intensity_km_per_mol": 478, "total_intensity_km_per_mol": 4129, "highest_polar_longitudinal_frequency_cm-1": 893, "lines": [{"frequency_cm-1": 66, "symmetry": "A (∥ b)", "relative_intensity": 2, "raman_active": true, "kinetic_energy": "Ba 51%, O 35%"}, {"frequency_cm-1": 70, "symmetry": "B (⊥ b)", "relative_intensity": 17, "raman_active": true, "kinetic_energy": "Ba 57%, O 22%, Ga 19%"}, {"frequency_cm-1": 83, "symmetry": "B (⊥ b)", "relative_intensity": 3, "raman_active": true, "kinetic_energy": "O 67%, Al 16%"}, {"frequency_cm-1": 83, "symmetry": "A (∥ b)", "relative_intensity": 2, "raman_active": true, "kinetic_energy": "Ba 62%, O 25%"}, {"frequency_cm-1": 89, "symmetry": "B (⊥ b)", "relative_intensity": 6, "raman_active": true, "kinetic_energy": "Ba 86%"}, {"frequency_cm-1": 120, "symmetry": "A (∥ b)", "relative_intensity": 2, "raman_active": true, "kinetic_energy": "O 70%, Ba 19%"}, {"frequency_cm-1": 131, "symmetry": "B (⊥ b)", "relative_intensity": 20, "raman_active": true, "kinetic_energy": "O 50%, Ba 30%"}, {"frequency_cm-1": 132, "symmetry": "A (∥ b)", "relative_intensity": 0, "raman_active": true, "kinetic_energy": "Ba 76%, O 16%"}, {"frequency_cm-1": 142, "symmetry": "A (∥ b)", "relative_intensity": 15, "raman_active": true, "kinetic_energy": "O 39%, Ba 37%, Al 19%"}, {"frequency_cm-1": 143, "symmetry": "B (⊥ b)", "relative_intensity": 6, "raman_active": true, "kinetic_energy": "O 50%, Ba 25%, Ga 23%"}, {"frequency_cm-1": 185, "symmetry": "A (∥ b)", "relative_intensity": 4, "raman_active": true, "kinetic_energy": "O 62%, Ga 27%"}, {"frequency_cm-1": 214, "symmetry": "A (∥ b)", "relative_intensity": 0, "raman_active": true, "kinetic_energy": "Ga 67%, O 21%"}, {"frequency_cm-1": 216, "symmetry": "B (⊥ b)", "relative_intensity": 9, "raman_active": true, "kinetic_energy": "O 56%, Ga 27%"}, {"frequency_cm-1": 224, "symmetry": "B (⊥ b)", "relative_intensity": 2, "raman_active": true, "kinetic_energy": "O 86%"}, {"frequency_cm-1": 245, "symmetry": "A (∥ b)", "relative_intensity": 2, "raman_active": true, "kinetic_energy": "O 68%, Ga 29%"}, {"frequency_cm-1": 259, "symmetry": "B (⊥ b)", "relative_intensity": 16, "raman_active": true, "kinetic_energy": "Ga 60%, O 37%"}, {"frequency_cm-1": 277, "symmetry": "A (∥ b)", "relative_intensity": 6, "raman_active": true, "kinetic_energy": "Ga 54%, O 44%"}, {"frequency_cm-1": 291, "symmetry": "B (⊥ b)", "relative_intensity": 39, "raman_active": true, "kinetic_energy": "O 73%, Ga 21%"}, {"frequency_cm-1": 330, "symmetry": "B (⊥ b)", "relative_intensity": 16, "raman_active": true, "kinetic_energy": "O 75%, Ga 15%"}, {"frequency_cm-1": 333, "symmetry": "A (∥ b)", "relative_intensity": 16, "raman_active": true, "kinetic_energy": "O 83%"}, {"frequency_cm-1": 349, "symmetry": "B (⊥ b)", "relative_intensity": 19, "raman_active": true, "kinetic_energy": "O 88%"}, {"frequency_cm-1": 388, "symmetry": "A (∥ b)", "relative_intensity": 11, "raman_active": true, "kinetic_energy": "O 88%"}, {"frequency_cm-1": 413, "symmetry": "A (∥ b)", "relative_intensity": 20, "raman_active": true, "kinetic_energy": "O 54%, Al 45%"}, {"frequency_cm-1": 421, "symmetry": "B (⊥ b)", "relative_intensity": 17, "raman_active": true, "kinetic_energy": "O 60%, Al 39%"}, {"frequency_cm-1": 450, "symmetry": "A (∥ b)", "relative_intensity": 3, "raman_active": true, "kinetic_energy": "O 90%"}, {"frequency_cm-1": 479, "symmetry": "B (⊥ b)", "relative_intensity": 81, "raman_active": true, "kinetic_energy": "O 56%, Al 25%, Ga 19%"}, {"frequency_cm-1": 496, "symmetry": "A (∥ b)", "relative_intensity": 4, "raman_active": true, "kinetic_energy": "Al 48%, O 43%"}, {"frequency_cm-1": 507, "symmetry": "A (∥ b)", "relative_intensity": 36, "raman_active": true, "kinetic_energy": "O 73%, Ga 21%", "motion": "stretches Ga–O"}, {"frequency_cm-1": 533, "symmetry": "B (⊥ b)", "relative_intensity": 19, "raman_active": true, "kinetic_energy": "O 63%, Ga 19%, Al 18%"}, {"frequency_cm-1": 628, "symmetry": "A (∥ b)", "relative_intensity": 36, "raman_active": true, "kinetic_energy": "Al 77%, O 23%", "motion": "stretches Al–O"}, {"frequency_cm-1": 631, "symmetry": "B (⊥ b)", "relative_intensity": 26, "raman_active": true, "kinetic_energy": "Al 70%, O 29%", "motion": "stretches Al–O"}, {"frequency_cm-1": 669, "symmetry": "B (⊥ b)", "relative_intensity": 39, "raman_active": true, "kinetic_energy": "O 90%", "motion": "stretches Ga–O"}, {"frequency_cm-1": 727, "symmetry": "A (∥ b)", "relative_intensity": 53, "raman_active": true, "kinetic_energy": "O 89%", "motion": "stretches Ga–O"}, {"frequency_cm-1": 735, "symmetry": "B (⊥ b)", "relative_intensity": 100, "raman_active": true, "kinetic_energy": "O 91%", "motion": "stretches Ga–O"}, {"frequency_cm-1": 816, "symmetry": "A (∥ b)", "relative_intensity": 75, "raman_active": true, "kinetic_energy": "O 73%, Al 27%", "motion": "stretches Al–O"}, {"frequency_cm-1": 821, "symmetry": "B (⊥ b)", "relative_intensity": 32, "raman_active": true, "kinetic_energy": "O 86%", "motion": "stretches Al–O"}, {"frequency_cm-1": 829, "symmetry": "B (⊥ b)", "relative_intensity": 66, "raman_active": true, "kinetic_energy": "O 83%, Al 16%", "motion": "stretches Al–O and Ga–O"}, {"frequency_cm-1": 858, "symmetry": "B (⊥ b)", "relative_intensity": 42, "raman_active": true, "kinetic_energy": "O 84%, Al 16%", "motion": "stretches Al–O"}, {"frequency_cm-1": 865, "symmetry": "A (∥ b)", "relative_intensity": 0, "raman_active": true, "kinetic_energy": "O 83%, Al 15%", "motion": "stretches Al–O and Ga–O"}]}, "structure": {"cell": {"a": 9.173, "b": 5.259, "c": 8.917, "beta": 91.87}, "sites": [["Ba", "4c", 0.008, 0, 0.24], ["Ga", "4c", 0.1656, 0.47, 0.5551], ["Al", "4c", 0.1669, 0.522, 0.9451], ["O", "2a", 0, 0.6476, 0], ["O", "2b", 0, 0.2884, 0.5], ["O", "4c", 0.1657, 0.5815, 0.7507], ["O", "4c", 0.1797, 0.7475, 0.435], ["O", "4c", 0.1829, 0.194, 0.9803]], "relaxed_in": "r²SCAN", "starting_structure": "a calculated one from the Alexandria database"}, "ground_state": {"method": "r²SCAN", "program": "dft", "energy_above_hull_meV_per_atom": 14, "magnetic_order": "none"}, "notes_on_the_results": {"notes": ["The second strongest line, at 479 cm⁻¹, is 81% as strong as the strongest, so a small error could make them change places.", "The Born charges, as means over directions and each element's atoms, are 2.66 for Ba, 2.64 for Ga, 2.55 for Al and −1.96 for O. A line's dipole needn't follow from the mean Born charges, since their principal values run from −2.68 to −1.28 for O."]}, "run_times": {"this_property": ["r²SCAN DFPT Γ-point phonons, permittivity and Born charges with their ground state (14 atoms, 50 k-points, further k-points of its own for the field's response): 36 s on 16 vCPUs (AMD EPYC)."]}}